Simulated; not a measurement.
{"formula": "MgIn2S4", "space_group": "Fd-3m", "property": "point defect", "of": {"defect": "Li on Mg's site"}, "method": {"name": "r²SCAN supercell at one k-point, searched from several starting structures in PBEsol, corrected for its size, and set against HSE06's band edges", "program": "VASP 6.6.1, with our DFT code for the band edges and the permittivity, and pydefect 0.10.1 for the correction", "known_error": "Twenty-four acceptors' levels were 0.26 eV from measured ones on average, and mostly too deep; formation energies were 0.5 eV off for Schottky and Frenkel pairs, nearly all in halides, and a like calculation of neutral oxygen vacancies was 0.8 eV off."}, "notes": ["This Li has no valence electron left to give once the defect's charge is −1, so at +3 the further holes are on the host's atoms. Only the nearest neighbours are listed, so longer bonds may be left out. HSE06 often makes so wide a gap too narrow, by a few tenths of an eV or, in the widest, by over 2 eV, so levels may lie further from one edge or both than is given, and one just inside the true gap may be missed. The edges' error also passes into the formation energies of charged states, and of those with a shallow or localised carrier.", "The remaining notes are on the crystal's structure and ground state.", "The gap in r²SCAN is typically 20 to 30% too narrow, by our tests."], "caution": "Some of these results are doubtful; see the notes after them.", "values": {"host_band_gap_eV": 2.75, "stable_charges": [3, -1], "further_charges_may_be_stable": true, "transition_levels": [{"charges": "+3/-1", "above_valence_band_eV": 0.68, "below_conduction_band_eV": 2.07}], "formation_energy_with_fermi_level_at_valence_band_top_eV": {"+3": -1.09, "+1": 0.91, "-1": 1.63}, "formation_energy_with_fermi_level_in_mid_gap_eV": 0.26, "growth_for_these_energies": {"favours_the_defect": "most", "chemical_potentials_from_elements_at_0_K_eV": {"Li": -2.58, "Mg": -3.41}, "in_equilibrium_with": ["elemental S", "solid LiInS₂ from the Materials Project", "solid LiIn₅S₈ from OQMD"]}}, "structure": {"origin_choice": 2, "cell": {"a": 10.8}, "sites": [["Mg", "8a", 0.125, 0.125, 0.125], ["In", "16d", 0.5, 0.5, 0.5], ["S", "32e", 0.257, 0.257, 0.257]], "relaxed_in": "r²SCAN", "starting_structure": "a calculated one from the Materials Project"}, "ground_state": {"method": "r²SCAN", "program": "our DFT code", "energy_above_hull_meV_per_atom": 0, "magnetic_order": "none"}, "notes_on_the_results": {"notes": ["Charges from +3 to −1 were calculated, in a supercell of 56 atoms whose images lie 10.8 Å apart. There, at one mean-value k-point, away from Γ, VASP relaxed 23 defect structures with PBEsol, and then, with r²SCAN, the best at each charge that the defect held. A relaxation stops, often at its first step in the second functional, once it is predicted to gain under 4 meV more in the first or 8 meV in the second, and that gain is counted. One that runs out of steps may have up to 50 meV left. The size correction (after Kumagai and Oba) uses a static permittivity of 11.4.", "Aligned by the mean electrostatic potential, HSE06's valence-band top lies 0.38 eV below r²SCAN's, and its conduction-band bottom 0.17 eV above r²SCAN's, whose gap is 2.20 eV with the supercell's settings. Unless it is said below, a deep level stays put while those edges move, so its depth changes by that edge's shift.", "The level (+3/−1) is where those two charges cross, but the charge +2 may be stable between them, since no state was found that holds its electron, but with a calculated band mass of 0.44 free-electron masses that would be bound too tightly for a hydrogen-like model. Whatever that state's energy, the charges +3 and +1 cross 1.00 eV above the valence-band top and 1.75 eV below the conduction-band bottom. The charge of −1 may not be stable at all, since the state at a charge of +2 may lie lower.", "At a charge of −1, it has 4 S at 2.45 to 2.50 Å, where Mg had 4 S at 2.47 Å. At a charge of +3, it has 5 S at 2.35 to 2.86 Å, where Mg had 4 S at 2.47 Å, and lies 1.8 Å off the site, and one S atom has moved 2.4 Å off its site, and two S have formed a bond of 2.08 Å.", "At a charge of +1 it or the atoms near it can rearrange, but the best such structure that was found misses being stable by 0.64 eV where it comes nearest: it has 4 S at 2.32 to 2.68 Å, where Mg had 4 S at 2.47 Å, and lies 0.9 Å off the site, and one S atom has moved 1.7 Å off its site, and two S have formed a bond of 2.07 Å.", "The following capture's numbers are only for information, and aren't settled, since one of its two states is never stable. At a charge of 0 the defect can capture an electron from the conduction-band bottom, which frees 2.39 eV. The atoms then move, by 2.8 amu^½ Å in mass-weighted distance, and give 0.42 eV to phonons, so the emission peaks at 1.96 eV. Of that relaxation, 0.14 eV is the correction for the cell's size, mostly for the ions' polarisation beyond it. The motion and its forces are only those within the cell. By the forces that set off that motion, the phonons' mean energy is 28 meV, and so the Huang–Rhys factor is 15. That makes the band 0.26 eV wide at half its height in the cold, and 0.36 eV at 300 K. The two states' parabolas cross 2.3 eV up, which is the classical barrier to capture without light. Any error in HSE06's gap passes into these energies. This capture is at the level (0/−1), 0.36 eV above the valence-band top and 2.39 eV below the conduction-band bottom. That isn't among the levels above, since the state at a charge of 0 misses being stable by 0.32 eV where it comes nearest. In that state the hole traps itself. 36% of its orbital is on one S, with 29% in all on three more S, up to 7.6 Å away. The first S's bond to Li, of 2.48 Å, lengthens by 0.07 Å, and its 3 bonds to In, of 2.59 Å, lengthen by between 0.02 and 0.24 Å.", "These further numbers aren't settled. A state at a charge of +2 isn't counted, since this method can't put a further, loosely held hole on the same footing as the trapped first one. If it is counted, then by r²SCAN's own states, at +3, +2, +1, 0 and −1, without the trapped one, (+3/−1) lies 0.68 eV above the valence-band top, and the metastable (+3/+2) lies 1.24 eV above the valence-band top.", "With the Fermi level at the valence-band top, the formation energy is 1.27 eV at a charge of 0. By these runs that charge is never stable.", "With the Fermi level less than 0.36 eV above the valence-band top, or less than 1.12 eV below the conduction-band bottom, its energy is below zero, so it would form until it had pushed the Fermi level back.", "The remaining notes are on the crystal's structure and ground state.", "Only estimates put some other structures of this formula higher, so one may still be lower. They rest partly on a stored DFT result in our DFT code's r²SCAN+rVV10, shifted by a fit to the scale of our DFT code's r²SCAN, and partly on a structure that a learned potential relaxed, and DFT didn't."]}, "run_times": {"this_property": ["Our DFT code, r²SCAN single point (14 atoms, 3×3×3 k-mesh): 3 s on 4 vCPUs (Intel Xeon 6975P-C).", "Our DFT code, HSE06 single point with band energies (14 atoms, 3×3×3 k-mesh, bands at 1 k-point): 76 s on 16 vCPUs (AMD EPYC).", "Our DFT code, r²SCAN single point with band energies (14 atoms, 4×4×4 k-mesh, bands at 4 k-points): 6 s on 4 vCPUs (AMD EPYC).", "Our DFT code, r²SCAN DFPT Γ-point phonons, permittivity and Born charges with their ground state (14 atoms, 4×4×4 k-mesh, further k-points of its own for the field's response): 32 s on 16 vCPUs (AMD EPYC).", "pydefect, finite-size charge corrections, 28 runs: 2 to 4 s each on 4 vCPUs (AMD EPYC), summing to 75 s.", "Its runs, timed or not, include those on the perfect crystal, and any on an element, but not those behind its hull of competing phases."]}}